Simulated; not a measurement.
{"formula": "CaZrO3", "space_group": "I4/mcm", "property": "refractive index and optical absorption", "method": {"name": "r²SCAN by independent particles, moved to HSE06's gap, without excitons, local fields, phonons or spin–orbit coupling", "program": "dft", "known_error": "In our tests on 54 crystals with direct gaps over 1.2 eV, it missed the refractive index measured below the gap by 3% on average, while Abbe numbers were about a quarter too high, and absorption near the edge was often only half the measured."}, "notes": ["The remaining notes are on the crystal's structure and ground state.", "The gap in r²SCAN is typically 20 to 30% too narrow, by our tests."], "caution": "Some of these results are doubtful; see the notes after them.", "structure": {"cell": {"a": 5.657, "c": 8.238}, "sites": [["Ca", "4b", 0, 0.5, 0.25], ["Zr", "4c", 0, 0, 0], ["O", "4a", 0, 0, 0.25], ["O", "8h", 0.1736, 0.6736, 0]], "relaxed_in": "r²SCAN", "starting_structure": "a guess, made by putting other elements into a known structure and scaling its cell"}, "values": {"refractive_index_at_long_wavelengths": 1.99, "electronic_permittivity": 3.94, "refractive_index_at_589_nm": 2.02, "refractive_index_at_589_nm_by_polarisation": {"across c": 2.01, "along c": 2.04}, "birefringence_at_long_wavelengths": 0.029, "birefringence_at_589_nm": 0.029, "abbe_number": 37, "onset_of_direct_absorption_at_1_per_μm_eV": 5.71, "onset_above_band_gap_eV": 0.35, "onset_of_direct_absorption_at_10_per_μm_eV": 5.93, "direct_absorption_at_589_nm_per_μm": 0, "efficiency_of_an_ideal_solar_cell_0.5_μm_thick_by_direct_absorption_percent": 0.0}, "measured": ["Measured on CaZrO3 (orthorhombic perovskite, Pnma): refractive index 2.06 (at 589 nm, greatest principal value).", "Measured on CaZrO3 (orthorhombic perovskite, Pnma): refractive index 2.05 (at 589 nm, least principal value)."], "ground_state": {"method": "r²SCAN", "program": "dft", "energy_above_hull_meV_per_atom": 73, "magnetic_order": "none"}, "notes_on_the_results": {"notes": ["Every transition is moved up by 1.05 eV, which makes the least direct gap 5.37 eV, as in HSE06. That is also its band gap, to within 0.02 eV.", "The transition across r²SCAN's least direct gap, at Γ, is forbidden or nearly so: its Kane energy 2|p|²/m is under 0.01 eV. The first transition at that point whose mean Kane energy is 1 eV or more lies 0.52 eV higher.", "Direct absorption that is under 1 per μm, but can still matter in a thick piece, begins at the least direct gap of 5.37 eV.", "Some polarisation reaches 1 per μm at 5.67 eV, and at 5.78 eV all of them do, a spread of 0.11 eV. By axis, it is first reached at 5.78 eV across c and 5.67 eV along c.", "Up to 12 eV, the mean ε₂, smoothed by 0.1 eV, has peaks of 7.3 at 7.4 eV and 4.7 at 10.6 eV.", "Spin–orbit coupling, which is left out, narrows the band gap by 0.05 eV, and may move the onsets by as much.", "The onsets share the error of HSE06's gap. In our tests on crystals other than halides to which it gave 4 to 6 eV, HSE06 missed 14 measured band gaps by 0.4 eV on average, nearly always too narrow, and 28 edges of absorption by as much, either way.", "The remaining notes are on the crystal's structure and ground state.", "The crystal lies 73 meV per atom above another structure of this formula, a measured one (COD 1532747) in space group Pnma."]}, "run_times": {"this_property": ["HSE06 single point with band energies (10 atoms, 75 k-points, bands at 6 k-points): 10 s on 16 vCPUs (AMD EPYC).", "r²SCAN single point with independent-particle optics (10 atoms, 5×5×5 k-mesh, 90 bands, k·p interpolation between the k-points): 37 s on 4 vCPUs (AMD EPYC).", "r²SCAN single point with independent-particle optics (10 atoms, 5×5×5 k-mesh, 1 k-point for the optics, 38 empty bands): 8 s on 4 vCPUs (AMD EPYC).", "Together these used 5.7 vCPU-minutes."]}}